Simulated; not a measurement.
{"formula": "ZrB2", "space_group": "P6/mmm", "property": "dilute substitutional solute", "of": {"solute": "Si"}, "method": {"name": "r²SCAN supercell, relaxed in a fixed cell and corrected for its strain", "program": "dft", "known_error": "In pure non-magnetic metals, plain r²SCAN missed 22 measured heats of solution by 0.13 eV on average and up to 0.5, 32 changes of volume by 0.6 Å³ and up to 3.8, with transition metals' the worst, and 18 bindings with a vacancy by 0.07 eV and up to 0.2, and all three heats at saturation were 0.3 to 0.7 eV too high; no compound was checked."}, "notes": ["One atom of Si took the place of one of B or Zr in a supercell of 81 atoms that repeats every 9.5 Å, and the atoms were relaxed in the fixed cell. Each of two unlike sites was calculated.", "Only the kinds of vacancy beside the solute were calculated, and the host's commonest may be another."], "caution": "Some of these results are doubtful; see the notes after them.", "structure": {"cell": {"a": 3.168, "c": 3.551}, "sites": [["Zr", "1a", 0, 0, 0], ["B", "2d", "1/3", "2/3", 0.5]], "relaxed_in": "r²SCAN", "starting_structure": "a measured one from the Crystallography Open Database"}, "values": {"replaces": "B", "heat_of_solution_from_its_element_eV": 0.6, "chemical_potential_of_the_replaced_atom_for_that_heat_from_its_element_eV": -1.59, "heat_of_solution_at_saturation_eV": 1.58, "change_of_volume_Å3_per_solute_atom": 8.7, "strongest_binding_with_a_neighbouring_vacancy_eV": 1.35, "that_vacancy_is_of": "B"}, "ground_state": {"method": "r²SCAN", "program": "dft", "energy_above_hull_meV_per_atom": 0, "magnetic_order": "none"}, "notes_on_the_results": {"notes": ["Its heat of solution on B is 0.60 eV, counted from Si (space group Fd-3m). That is for the growth of the host that favours the solute most, with a chemical potential, counted from the element at 0 K, of −1.59 eV for B, in equilibrium with elemental Zr. The heat would be 3.19 eV on Zr, in the growth that favours each. So those differences needn't be site preferences. The Si prefers the site of B to that of Zr by 5.78 eV where the host is grown poorest in B, and the site of B to that of Zr by 1.00 eV where it is poorest in Zr. At saturation the heat on B is 1.58 eV, with chemical potentials, counted from the elements at 0 K, of −0.01 eV for Si and −0.62 eV for B, in equilibrium with solid ZrSi₂ from the Materials Project. The higher the heat at saturation, the less dissolves.", "With the Si on B, relaxing moves the nearest atoms: 3 B by 0.14 Å outwards. The Si stays on the site, and as nearest neighbours has 3 B at 1.97 Å. By the cell's stress and the host's bulk modulus, each atom of Si would swell the crystal by 8.7 Å³, or 85% of a mean atom's volume. For the fixed cell's strain, 0.04 eV has been taken off its energy there. For a large misfit, larger cells changed the heats by up to 0.2 eV in our three tests, and may change them by more. This state has no moments, and no run started with one on the solute.", "On Zr the Si would change the volume by −3.2 Å³, and has 12 B at 2.28 to 2.89 Å.", "Its binding energy with a vacancy of B at 1.83 Å is 1.35 eV, so they attract. There the Si, which is on B, moves 0.25 Å towards the empty site. That is counted from the solute and the vacancy in cells of their own, with every cell corrected for its strain.", "No site between the atoms was calculated. Each cell was relaxed again after the Si, or a lone vacancy's neighbour, had been pushed 0.3 Å off its place, so that no symmetry could hold it. That lowered the cell's energy by 0.09 eV for the lone Si on Zr, and the results above are for that form. A lower form may still have been missed. Zero-point motion and the entropy of vibrations are left out."]}, "run_times": {"this_property": ["Choice of a supercell: 4 s on 16 vCPUs (AMD EPYC).", "r²SCAN single point, 3 runs (3 atoms, 18×18×18 k-mesh): 7 to 8 s each on 4 vCPUs (AMD EPYC), summing to 22 s.", "r²SCAN single point, 10 runs: from 26 s (81 atoms, 3×3×3 k-mesh, spin-polarised) to 3.3 min (81 atoms, 6×6×6 k-mesh) on 16 vCPUs (AMD EPYC), summing to 12 min.", "r²SCAN relaxation in a fixed cell, 13 runs (3×3×3 k-mesh): from 15 s (81 atoms, 4 steps) to 77 s (81 atoms, 7 steps) on 16 vCPUs (AMD EPYC), summing to 8.1 min.", "Together these used 5.5 vCPU-hours.", "Its runs, timed or not, include those on the perfect crystal, but not any shared ones behind its elements' energies and its competing phases."]}}